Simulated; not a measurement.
{"formula": "SbP2O6", "space_group": "Cmcm", "property": "plasma frequency and Fermi velocity", "method": {"name": "r²SCAN", "program": "The DFT code and BoltzTraP2 26.3.1", "known_error": "In our tests on 28 metals, its plasma frequencies missed the measured ones by 13% in the median and were mostly too high, most of all in the magnets Fe and FeSn, at 1.7 and 2.6 times the measured."}, "notes": ["BoltzTraP2 interpolated the bands from 14297 irreducible k-points. The sums over the Fermi surface are at 300 K, without spin–orbit coupling. The plasma frequency is Drude's, unscreened. All electrons are taken to have one mean free path λ, which isn't calculated. Correlations that make electrons heavier are left out."], "caution": "Some of these results are doubtful; see the notes after them.", "values": {"plasma_frequency_eV": 1.89, "rms_fermi_velocity_1e5_m_per_s": 6.43, "resistivity_times_mean_free_path_1e-16_ohm_m2": 101, "lowest_plasma_frequency_eV": 0.12, "highest_plasma_frequency_eV": 3.28, "resistivity_times_mean_free_path_along_best_axis_1e-16_ohm_m2": 34.4, "resistivity_times_mean_free_path_along_worst_axis_1e-16_ohm_m2": null}, "structure": {"cell": {"a": 11.105, "b": 8.945, "c": 5.031}, "sites": [["Sb", "4c", 0, 0.0867, 0.25], ["P", "8g", 0.1978, 0.413, 0.25], ["O", "8e", 0.3587, 0, 0], ["O", "8g", 0.1446, 0.2597, 0.25], ["O", "8g", 0.1689, 0.9242, 0.25]], "relaxed_in": "r²SCAN", "starting_structure": "a calculated one from the Alexandria database"}, "ground_state": {"method": "r²SCAN", "program": "dft", "energy_above_hull_meV_per_atom": 95, "magnetic_order": "none"}, "notes_on_the_results": {"notes": ["The plasma frequency is 3.28 eV along c, 0.12 along b and 0.12 along a, with a root mean square of 1.89. On their own k-mesh, these sums have 0.046 states per eV and atom at the Fermi level.", "The resistivity times λ is 34.4 × 10⁻¹⁶ Ω m² along c, 3800 along a and 4000 along b, with a harmonic mean of 101. A product of over 999 isn't given as a value, since it is only rough, and the k-mesh's noise can make it far too low.", "A plasma frequency under 0.2 eV may be mostly the k-mesh's noise.", "Its free electrons move almost only along one direction. Such a metal often opens a gap by a Peierls distortion, which needs a larger cell or less symmetry than the relaxation allows.", "The remaining notes are on the crystal's structure and ground state.", "The ground state's bands, in r²SCAN, touch or overlap only slightly, and that functional can close a real gap."]}, "run_times": {"this_property": ["r²SCAN single point with band energies, 24 runs (18 atoms, 192 k-points): from 10 s (bands at 64 k-points) to 52 s (bands at 1,787 k-points) on 16 vCPUs (AMD EPYC), summing to 14 min.", "BoltzTraP2, band interpolation and Boltzmann transport, 5 runs (18 atoms, 2 bands): from 2 s (64 irreducible k-points) to 28 s (2,518 irreducible k-points) on 4 vCPUs (Intel Xeon), summing to 39 s.", "BoltzTraP2, band interpolation and Boltzmann transport, 2 runs (18 atoms, 2 bands): 3.3 min (6,912 irreducible k-points) and 10 min (14,297 irreducible k-points) on 32 vCPUs.", "Together these used 11 vCPU-hours."]}}